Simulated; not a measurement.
{"formula": "Zn2GaO2N", "space_group": "Cmc2_1", "property": "surface energy and band edges", "of": {"face": "(1 0 0)", "termination": "ZnO, with GaN at 1.54 Å beneath it as cut"}, "method": {"name": "r²SCAN on a slab, with HSE06 for the band edges that are marked so", "program": "dft", "known_error": "In our tests on ten faces, ionisation energies were on average 0.4 eV off in HSE06 and 0.8 in r²SCAN, and up to 1.1 and 1.7 too low (MgO), and seven faces' affinities 0.3 and 0.4 eV off on average, and up to 0.9 and 1.2; the surface energy is untested."}, "notes": ["The cut breaks 13.7 Zn–O (2.01 Å) bonds per nm², for the two new faces together.", "The slab is bare and stoichiometric. A learned potential (PET-OMat) chose its cut and starting positions, from which r²SCAN relaxed it, with its middle held. A reconstruction may have been missed.", "The remaining notes are on the crystal's structure and ground state.", "The gap of an oxide of Zn, Cd, In or tetravalent Sn in r²SCAN is often half the real one."], "structure": {"cell": {"a": 9.607, "b": 5.59, "c": 5.229}, "sites": [["Zn", "8b", 0.1613, 0.1707, 0], ["Ga", "4a", 0, 0.3443, 0.4941], ["O", "8b", 0.1602, 0.1729, 0.6118], ["N", "4a", 0, 0.3433, 0.1331]], "relaxed_in": "r²SCAN", "starting_structure": "a calculated one from the Alexandria database", "slab": {"atoms": 60, "thickness_A": 24.0, "surface_cell": {"a": 5.23, "b": 5.59, "gamma": 90.0}}}, "values": {"surface_energy_J_per_m2": 0.95, "ionisation_energy_eV": 5.83, "electron_affinity_eV": 4.26, "ionisation_energy_hse06_eV": 6.43, "electron_affinity_hse06_eV": 3.79, "gap_at_face_eV": 1.57, "tensile_surface_stress_averaged_over_directions_N_per_m": -1.1, "outer_atoms_move_out_from_slab_middle_A": {"O": -0.03, "Zn": -0.24}}, "ground_state": {"method": "r²SCAN", "program": "dft", "energy_above_hull_meV_per_atom": 18, "magnetic_order": "none"}, "run_times": {"this_property": ["The learned potential PET-OMat, first guess at the structure, which DFT may not use (12 atoms): 11 s on 4 vCPUs (AMD EPYC).", "The learned potential PET-OMat, screening and relaxations of candidate slabs, 3 runs (at most 128 atoms): from 72 s (1 face) to 5.6 min (12 faces) on 16 vCPUs (AMD EPYC), summing to 8.2 min.", "r²SCAN relaxation in a fixed cell, 6 runs (cell with vacuum): from 21 s (36 atoms, 12 k-points, 4 steps) to 47 s (72 atoms, 8 k-points, 5 steps) on 16 vCPUs (AMD EPYC), summing to 3.1 min.", "r²SCAN single point, 8 runs: from 12 s (12 atoms, 80 k-points) to 64 s (48 atoms, 12 k-points, cell with vacuum) on 4 vCPUs (AMD EPYC), summing to 4.4 min.", "r²SCAN single point, 5 runs (cell with vacuum): from 18 s (36 atoms, 16 k-points) to 37 s (72 atoms, 12 k-points) on 16 vCPUs (AMD EPYC), summing to 2.5 min.", "r²SCAN single point with band energies, 3 runs (cell with vacuum): from 60 s (60 atoms, 16 k-points, bands at 28 k-points) to 87 s (60 atoms, 16 k-points, bands at 38 k-points) on 16 vCPUs (AMD EPYC), summing to 3.6 min.", "r²SCAN single point with band energies, 2 runs (12 atoms, bands at 1 k-point): 7 s (60 k-points) and 9 s (64 k-points) on 4 vCPUs (AMD EPYC).", "HSE06 single point (12 atoms, 64 k-points): 17 s on 16 vCPUs (Intel Xeon).", "HSE06 single point, 3 runs (cell with vacuum): from 3.1 min (36 atoms, 9 k-points) to 9.9 min (48 atoms, 6 k-points) on 16 vCPUs (AMD EPYC), summing to 20 min.", "Together these used 10 vCPU-hours.", "These runs were for 3 cuts of its faces together."]}}